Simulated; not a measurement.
{"formula": "Mg3AsN", "space_group": "R-3c", "property": "relaxed structure and formation energy", "method": {"name": "r²SCAN", "program": "dft", "known_error": "On compounds other than oxides and halides in our tests, it missed measured formation enthalpies by 0.06 eV per atom and volumes by 1.6% on average. Its competing phases and elements may have used any of our builds. Put on one zero, their energies agreed within 0.13 meV per atom in nine of ten, but about one magnetic run in fifty ended in another state."}, "notes": ["A learned potential took the relaxation's first steps, and DFT finished it. No distortion of lower symmetry was looked for, except any that an order of spins or orbitals brings, so the crystal may be unstable against one.", "The hull is built from a list of measured and predicted phases of these elements, in the same method. Most of those were relaxed by a learned potential and then loosely by DFT, which in a few left the potential's cell as it was.", "The formation energy is relative to hcp Mg, black As (not its usual form) and N₂ molecules.", "The gap in r²SCAN is typically 20 to 30% too narrow, by our tests."], "values": {"formation_energy_eV_per_atom": -0.893, "energy_above_hull_meV_per_atom": 0, "cohesive_energy_eV_per_atom": 3.45, "band_gap_eV": 2.05, "gap_is_direct": true, "least_direct_gap_eV": 2.05, "density_g_per_cm3": 3.61, "volume_Å3_per_atom": 14.88, "magnetic_order": "none", "dimensions_of_bonding": 3, "is_polar": false, "nearest_neighbours_Å": {"Mg–N": 2.11, "Mg–As": 2.82}, "neighbours": {"Mg": "2 N at 2.11 Å (171° apart), 4 As (1 at 2.82, 2 at 2.98 and 1 at 3.14 Å) and 8 Mg (4 at 2.98 and 4 at 2.99 Å) [MgN₂As₄ octahedron, uneven bonds, angles 86 to 94°]", "As": "12 Mg (3 at 2.82, 6 at 2.98 and 3 at 3.14 Å)", "N": "6 Mg at 2.11 Å"}, "lowest_mixture_of_other_formulas": [{"formula": "Mg3As2", "space_group": "Ia-3", "share_of_atoms": 0.5, "formation_energy_eV_per_atom": -0.794, "structure_is_from": "the Materials Project"}, {"formula": "Mg3N2", "space_group": "Ia-3", "share_of_atoms": 0.5, "formation_energy_eV_per_atom": -0.922, "structure_is_from": "the Materials Project"}], "energy_above_that_mixture_meV_per_atom": -35}, "structure": {"cell": {"a": 5.955, "c": 14.539}, "sites": [["Mg", "18e", 0.4728, 0, 0.25], ["As", "6a", 0, 0, 0.25], ["N", "6b", 0, 0, 0]], "relaxed_in": "r²SCAN", "before_relaxation": {"source": "a calculated one from the Alexandria database", "space_group": "R-3c", "cell": {"a": 6.014, "c": 14.674}, "sites": [["Mg", "18e", 0.4712, 0, 0.25], ["As", "6a", 0, 0, 0.25], ["N", "6b", 0, 0, 0]]}}, "notes_on_the_results": {"notes": ["Through its 4 As and 2 N, Mg shares faces with 8 Mg, edges with 4 Mg, and corners with 22 Mg (Mg–N/As–Mg 116 to 180°).", "Another structure of this formula, one built by analogy with a form of Ca₃AsN, in space group Pnma, is level with the crystal, and has nearly the same volume.", "No moments survive from a start with parallel spins.", "The band gap is direct, at Γ."]}, "run_times": {"relaxation_and_ground_state": ["The learned potential PET-MAD, first guess at the structure, which DFT may not use (10 atoms): 13 s on 4 vCPUs (AMD EPYC).", "r²SCAN single point, 2 runs (10 atoms): 8 s (7×7×7 k-mesh) and 9 s (4×4×4 k-mesh, spin-polarised) on 4 vCPUs (AMD EPYC).", "r²SCAN relaxation (10 atoms, 4×4×4 k-mesh, 7 steps): 10 s on 4 vCPUs (AMD EPYC).", "r²SCAN single point with band energies, 2 runs (10 atoms, 4×4×4 k-mesh): 8 s (bands at 14 k-points) and 13 s (bands at 60 k-points) on 4 vCPUs (AMD EPYC).", "Together these used 4.1 vCPU-minutes."]}}